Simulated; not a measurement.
{"step": "CH3CHCH2* → CH3CHCH* + H*", "face": "Mo₅Si₃(110)", "about": "Part of a network of reactions for the thermal atomic layer deposition of Mo5Si3 on itself. The slab was cut from the crystal at rev-vdW-DF2's lattice (a = 9.661, c = 4.905 Å), and is 6.8 Å thick, with its lowest 39% of atoms held and Si outermost. In rev-vdW-DF2 it had the lowest surface energy of 18 endings of 3 low-index faces that aren't polar, each in its smallest cell, at chemical potentials midway between those of the film's equilibria with its two neighbouring solids. In rev-vdW-DF2's tests of this slab with Cl, CO and an adatom, a finer k-mesh than the energies' moved an energy of adsorption by up to 0.01 eV (0.7%), a wider cell (where the site was the same) by 0.010 eV (0.5%), and more held layers by 0.11 eV (5.8%), where the percentages are of those energies' mean size.", "method": "Plane-wave PAW DFT in our DFT code. rev-vdW-DF2 made the structures and vibrations, from starts that learned potentials proposed, and r²SCAN+rVV10, optB88-vdW and RPBE are single points on those structures. optB88-vdW is close kin to rev-vdW-DF2, so their agreement shows little, and RPBE has no dispersion, so it binds large fragments too weakly. A star marks what is adsorbed. Each fragment is alone in its cell on a clean face, where a film that grows is crowded and rough. Energies are electronic, with no zero-point energy unless they say so. The slab is Mo30Si24, with its lowest 21 atoms held, in a cell of 1.01 nm² by 25 Å, with a dipole correction. Its k-mesh is 2×2 shifted for structures and 3×3 for energies, which are extrapolated from a Gaussian smearing of 0.2 eV. Each energy had a search for lower electronic states. rev-vdW-DF2's also tested for a magnet, and the other methods have spin only where it found one. Wavenumbers are with the slab held still, so by the reduced mass the stretch of a bond to one of its atoms is too low, by up to about half where that atom is much the lighter. Reactants and products are each at their lowest found, and apart, from runs that aren't among those timed here. Free molecules and solids were relaxed in rev-vdW-DF2 too, in cells and meshes of their own, and each method has one cutoff for them and the slab. Atoms count as bonded within 1.22 times the sum of their covalent radii plus 0.1 Å, and hollows of different stacking aren't told apart.", "search": "The learned potential PET-MAD began 18 scans and 40 guesses with the bonds half made, and refined the lowest, which it also tried at 24 other places. Another learned potential climbed from 32 copies of the lowest tops. DFT tried 3 of the lowest paths, and a lower one may exist. Moves between sites and conformers are taken to be faster than the step. One calculator jumped between all these structures, which is the likely cause of any warning on its trajectory's energy.", "known_errors": ["Against 15 barriers of small molecules on Ru, Rh, Ir and NiAl, derived from measurements (three are those of functionals that match molecular beams, one of them RPBE), the mean absolute error was 0.41 eV (46% of the mean size) in rev-vdW-DF2, 0.50 (55%) in r²SCAN+rVV10, 0.35 (39%) in optB88-vdW and 0.16 (18%) in RPBE. On average rev-vdW-DF2 put the 7 from the gas 0.56 eV (77%) too low, the 5 splittings on the surface 0.29 eV (31%) too low and the 3 recombinations 0.28 eV (22%) too high. In rev-vdW-DF2, 29 differences between them of over 0.2 eV (0.87 on average) were 58% off, and 86% had the right sign. So rev-vdW-DF2 missed our pass mark (0.2 eV and 25%, with differences under 50% off and 85% right in sign). RPBE met it. Trends between faces are barely tested. No measured case had a halogen, a precursor or a large ligand, or was on Mo or a silicide.", "A random 162 steps were searched again on PET-MAD alone, about three times as hard and from another seed. In rev-vdW-DF2 its top was over 0.1 eV lower (about 14% of a typical barrier) in 24, and that much higher in 11. Only 10 of the lower ones were converged saddles that lead to the products, and those were at most 0.5 eV lower.", "As a test of the program alone, VASP made r²SCAN+rVV10 single points on the same structures for 1099 steps of smaller fragments without spin. Its barriers differed from our DFT code's by a mean 0.004 eV (0.6% of their mean size), and by at most 0.03."], "outcome": "The top is a saddle that was converged on DFT's forces, with a negative curvature along its mode. DFT relaxations from its two sides gave the structures before and after it. Those could stop at 0.05 eV/Å, so either may be a shelf and no true minimum.", "top_above_the_reactants_eV": {"rev-vdW-DF2": 0.74, "r²SCAN+rVV10": 0.77, "optB88-vdW": 0.82, "RPBE": 0.88, "range": "0.14 eV, 17% of their mean size (0.08 eV without RPBE)"}, "top_above_the_free_molecule_eV": {"rev-vdW-DF2": -0.65, "r²SCAN+rVV10": -0.78, "optB88-vdW": -0.57, "RPBE": 0.19, "range": "0.97 eV, 177% of their mean size (0.21 eV without RPBE)", "signs": "differ, but only by RPBE's"}, "reaction_energy_eV": {"rev-vdW-DF2": 0.09, "r²SCAN+rVV10": 0.14, "optB88-vdW": 0.11, "RPBE": 0.3, "range": "0.21 eV, 131% of their mean size (0.05 eV without RPBE)", "signs": "agree"}, "rates": {"about": "By transition-state theory, at kT/h over the highest in free energy of the top and the two sides, with no tunnelling, diffusion or count of equivalent paths. Where two fragments meet, a constant is per site, and is to be multiplied by both coverages. The adsorbate's atoms vibrate harmonically on a rigid slab, with imaginary modes and those under 50 cm⁻¹ raised to that, which understates the entropy of what is loosely bound.", "°C": [200, 300, 400], "forward": {"rev-vdW-DF2_zero_point_change_to_the_top_eV": -0.16, "rev-vdW-DF2_prefactor_over_the_top_at_300_°C_per_s": "2.8e+12", "log10_rate_constant_per_s": {"rev-vdW-DF2": [6.2, 7.3, 8.1], "r²SCAN+rVV10": [5.9, 7.1, 7.9], "optB88-vdW": [5.4, 6.7, 7.6], "RPBE": [4.6, 6.0, 7.0], "range": [1.6, 1.3, 1.1], "range_without_RPBE": [0.8, 0.6, 0.5]}}, "backward": {"rev-vdW-DF2_zero_point_change_to_the_top_eV": -0.02, "rev-vdW-DF2_prefactor_over_the_top_at_300_°C_per_s": "3.2e+12", "log10_rate_constant_per_s": {"rev-vdW-DF2": [5.8, 7.0, 7.8], "r²SCAN+rVV10": [6.1, 7.2, 8.0], "optB88-vdW": [5.1, 6.4, 7.4], "RPBE": [6.5, 7.5, 8.3], "range": [1.4, 1.1, 0.9], "range_without_RPBE": [1.0, 0.8, 0.6]}}, "from_the_gas": {"about": "Of an ideal gas that is trapped at every collision, and then either leaves or takes this step, on 15 sites a nm².", "collisions_per_site_and_s_at_10_Pa": [12000.0, 11000.0, 10000.0], "log10_chance_per_collision": {"rev-vdW-DF2": [0.0, 0.0, -0.1], "r²SCAN+rVV10": [0.0, 0.0, 0.0], "optB88-vdW": [0.0, -0.1, -0.4], "RPBE": [-6.4, -6.1, -5.9], "range": [6.4, 6.1, 5.9], "range_without_RPBE": [0.0, 0.1, 0.4]}}}, "in_rev-vdW-DF2": {"apart": {"CH3CHCH2*": "C to 1 Si (×2)", "CH3CHCH*": "C to 2 Mo; C to 1 Mo", "H*": "H to 2 Mo"}, "along_the_path": {"before": {"eV_against_the_top_on_the_structures_mesh": -0.7, "parting_C1–H2_Å": 1.1, "bonded": "C to 1 Si (×2)"}, "top": {"eV_against_the_top_on_the_structures_mesh": 0.0, "parting_C1–H2_Å": 1.65, "bonded": "C to 1 Mo and 1 Si; H to 1 Mo; C to 1 Si"}, "after": {"eV_against_the_top_on_the_structures_mesh": -0.53, "parting_C1–H2_Å": 2.52, "bonded": "C to 1 Mo and 1 Si; H to 2 Mo; C to 1 Si"}}, "at_the_top": {"bonds_to_the_slab_Å": {"C1–Si(s)": [1.88], "C1–Mo(s)": [2.39], "H2–Mo(s)": [1.79], "C4–Si(s)": [1.92]}, "own_bonds_Å": {"C1–H3": 1.1, "C1–C4": 1.53, "C4–H5": 1.11, "C4–C6": 1.53, "C6–H7": 1.1, "C6–H8": 1.1, "C6–H9": 1.1}, "bader_charge_e": -1.51, "bader_charges_e": {"C1": -0.86, "H2": -0.14, "H3": 0.04, "C4": -0.58, "H5": 0.01, "C6": 0.03, "H7": 0.0, "H8": -0.01, "H9": -0.0}, "work_function_eV": {"clean": 4.92, "with_it": 4.43}, "d_band_centre_of_the_bonded_atoms_when_clean_eV": -0.32, "largest_move_of_a_slab_atom_Å": 0.16, "wavenumbers_cm-1": "993i 85 145 221 246 319 468 509 612 628 876 938 944 1010 1054 1083 1161 1257 1356 1432 1439 1695 2895 2919 2953 2979 3000", "structure_Å": "C1 0.00 0.00 1.19; H2 0.78 1.36 0.69; H3 0.81 -0.11 1.93; C4 -1.36 0.43 1.73; H5 -1.36 1.50 2.01; C6 -1.89 -0.41 2.88; H7 -2.88 -0.06 3.21; H8 -1.99 -1.47 2.59; H9 -1.21 -0.37 3.75; Mo(s) 0.25 0.98 -0.97; Si(s) -0.25 -1.45 0.01; Si(s) -2.29 0.30 0.05"}}, "notes": ["No barrier was sought between the gas and its adsorbed state."], "run_times": ["a search for a fragment's poses with the learned potential PET-MAD (63 atoms): 341 s on 16 vCPUs (AMD EPYC).", "a search for a step's saddles with the learned potential PET-MAD (63 atoms): 593 s on 16 vCPUs (Intel Xeon).", "rev-vdW-DF2 search for a saddle and its ends in our DFT code, with the learned potential PET-MAD choosing the steps (63 atoms): 1,356 s on 16 vCPUs (Intel Xeon).", "rev-vdW-DF2 relaxation of a slab in our DFT code (54 atoms): 20 s on 16 vCPUs (AMD EPYC).", "rev-vdW-DF2 single point on a slab in our DFT code, with a search for lower electronic states, 3 runs (54 to 63 atoms): 17 to 321 s each on 16 vCPUs (AMD EPYC, Intel Xeon).", "r²SCAN+rVV10 single point on a slab in our DFT code, with a search for lower electronic states, 2 runs (54 to 63 atoms): 51 to 146 s each on 16 vCPUs (AMD EPYC, Intel Xeon).", "optB88-vdW single point on a slab in our DFT code, with a search for lower electronic states, 2 runs (54 to 63 atoms): 41 to 96 s each on 16 vCPUs (Intel Xeon).", "RPBE single point on a slab in our DFT code, with a search for lower electronic states, 2 runs (54 to 63 atoms): 41 to 67 s each on 16 vCPUs (Intel Xeon).", "searches for saddles and their ends with a learned potential, and not DFT (63 atoms): 29 s on one shared H100.", "rev-vdW-DF2 force constants of an adsorbate by finite differences in our DFT code, 2 runs (63 atoms): 381 to 429 s each on 16 vCPUs (Intel Xeon)."]}